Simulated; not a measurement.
{"formula": "AgMgRhF6", "space_group": "P-31c", "property": "elastic stiffness", "method": {"name": "r²SCAN, from the stresses under strains of about 1% with the atoms relaxed, at 0 K", "program": "dft", "known_error": "In our tests of r²SCAN on semiconductors and insulators without moments, the bulk modulus was typically 6% from the measured one (167 crystals), and the shear modulus 4%, mostly too high (57)."}, "notes": ["The constants are the independent ones, in Voigt's notation, with x along a and y in the plane of a and b.", "The first three moduli are a polycrystal's, as Hill's means of Reuss's and Voigt's bounds, and they give the sound speeds and the Debye temperature. The hydrostatic bulk modulus is a single crystal's, in the limit of zero pressure. The minimum conductivity is Cahill's estimate of what vibrations alone would carry in the same solid fully disordered, at high temperature, and isn't the crystal's.", "An elastically stable crystal can still have unstable vibrations.", "The remaining notes are on the crystal's structure and ground state.", "r²SCAN puts Cu's and Ag's filled d levels too high, so such a compound's gap is typically 1 to 2 eV too narrow, and can close."], "structure": {"cell": {"a": 5.255, "c": 10.422}, "sites": [["Ag", "2b", 0, 0, 0], ["Mg", "2c", "1/3", "2/3", 0.25], ["Rh", "2d", "2/3", "1/3", 0.25], ["F", "12i", 0.0013, 0.3598, 0.648]], "relaxed_in": "r²SCAN", "starting_structure": "a calculated one from the Alexandria database"}, "values": {"bulk_modulus_GPa": 56.9, "shear_modulus_GPa": 17.9, "young_modulus_GPa": 48.5, "poisson_ratio": 0.36, "elastically_stable": true, "elastic_constants_GPa": {"C11": 103, "C12": 57.9, "C13": 44.4, "C33": 54.6, "C44": 17.0, "C15": 4.8}, "density_g_per_cm3": 4.65, "hydrostatic_bulk_modulus_GPa": 52.4, "bulk_modulus_bounds_GPa": [52.4, 61.5], "shear_modulus_bounds_GPa": [16.9, 18.9], "universal_anisotropy_index": 0.77, "bulk_over_shear_modulus": 3.19, "young_moduli_along_x_y_z_GPa": [57.1, 57.1, 30.1], "linear_compressibilities_along_x_y_z_per_TPa": [2.11, 2.11, 14.9], "longitudinal_sound_speed_km_per_s": 4.17, "transverse_sound_speed_km_per_s": 1.96, "mean_sound_speed_km_per_s": 2.21, "debye_temperature_K": 273, "minimum_lattice_thermal_conductivity_W_per_m_K": 0.78}, "ground_state": {"method": "r²SCAN", "program": "dft", "energy_above_hull_meV_per_atom": 30, "magnetic_order": "none"}, "run_times": {"this_property": ["r²SCAN relaxation in a fixed cell for the elastic constants, 5 runs (18 atoms, 75 k-points): from 8 s (1 step) to 19 s (4 steps) on 16 vCPUs (AMD EPYC), summing to 69 s."]}}